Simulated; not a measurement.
{"formula": "CuFeF5", "space_group": "P-1", "property": "band gap", "method": {"name": "HSE06, without phonons or spin–orbit coupling", "program": "dft", "known_error": "In our tests on 44 magnetic insulators of 3d metals, HSE06 missed the measured gap, mostly an edge of absorption, by 0.7 eV on average, and was usually too wide."}, "notes": ["Whether the gap is direct is judged in the zone of the magnetic cell, which is twice as large as the crystal's primitive cell and folds its bands.", "Excitations within a partly filled d shell can absorb light far below this gap.", "The remaining notes are on the crystal's structure and ground state.", "r²SCAN+U can choose the wrong magnetic order, or give one to a crystal that really has none."], "structure": {"cell": {"a": 3.839, "b": 4.942, "c": 5.218, "alpha": 93.31, "beta": 104.42, "gamma": 108.11}, "sites": [["Cu", "1a", 0, 0, 0], ["Fe", "1g", 0, 0.5, 0.5], ["F", "1h", 0.5, 0.5, 0.5], ["F", "2i", 0.0638, 0.8186, 0.3024], ["F", "2i", 0.2162, 0.7635, 0.835]], "relaxed_in": "r²SCAN+U (U = 2.5 eV on Fe)", "starting_structure": "a calculated one, made by putting other elements into a structure from the Materials Project or the Crystallography Open Database and relaxing it with the learned potential PET-OMat"}, "values": {"band_gap_eV": 5.03, "gap_type": "indirect", "least_direct_gap_eV": 5.08, "sizes_of_the_largest_moments_within_atomic_spheres_μB": {"Fe": 4.11, "Cu": 0.8}}, "ground_state": {"method": "r²SCAN+U", "program": "dft", "energy_above_hull_meV_per_atom": 25, "band_gap_eV": 2.25, "magnetic_order": "antiferromagnetic"}, "run_times": {"this_property": ["HSE06 single point with band energies (14 atoms, 48 k-points, bands at 6 k-points, spin-polarised): 76 s on 16 vCPUs (AMD EPYC)."]}}